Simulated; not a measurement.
{"formula": "K2PbNpCl8", "space_group": "P2/m", "property": "effective masses", "method": {"name": "r²SCAN+rVV10 without spin–orbit coupling or phonons, as the bare bands' conductivity masses, averaged over each edge's carriers at 300 K", "program": "The DFT code and BoltzTraP2 26.3.1", "known_error": "We have no test on magnets or on bands as narrow as its electrons', whose masses depend strongly on the functional, and whose real carriers often hop as small polarons."}, "notes": ["A carrier's mass is the harmonic mean over directions.", "The distance to the next band is the least at one k-point, among the states within 0.1 eV of the edge.", "A density-of-states mass is that of one band with both spins which would hold as many carriers.", "The moments are held in their order, which a real crystal may have lost at 300 K. Another order, even of nearly the same energy, can halve or double a heavy mass.", "Values are capped at 50 mₑ. A heavier mass is only rough, and the interpolation's noise can make it far too light.", "In reality an actinide's 5f bands are much changed by spin–orbit coupling and by correlation, which are left out, so the figures for any edge that is made of them are only a rough guide.", "Coordinates of k are in the reciprocal axes of the conventional cell.", "The remaining notes are on the crystal's structure and ground state.", "A partly filled 5f shell has several states in r²SCAN, and a calculation can end in one that is up to 0.1 eV per atom above the lowest, with another gap and another ranking of the magnetic orders.", "The ground state's moments on neptunium are the spins alone, without the orbital moments that spin–orbit coupling brings. The real moments on neptunium, and their order, may be quite different, or they may vanish.", "r²SCAN puts the filled 5f levels of neptunium too high and the empty ones too low, so the real gap may be much wider than r²SCAN's, as it was by 1.5 to 2 eV in our tests of three dioxides.", "r²SCAN+rVV10 can choose the wrong magnetic order, or give one to a crystal that really has none."], "caution": "Some of these results are doubtful; see the notes after them.", "structure": {"cell": {"a": 4.798, "b": 9.687, "c": 7.26, "beta": 91.55}, "sites": [["K", "2i", 0, 0.2475, 0], ["Pb", "1g", 0.5, 0, 0.5], ["Np", "1h", 0.5, 0.5, 0.5], ["Cl", "2m", -0.0043, 0, 0.262], ["Cl", "2n", 0.0062, 0.5, 0.2883], ["Cl", "4o", 0.49, 0.2781, 0.723]], "relaxed_in": "r²SCAN+rVV10", "starting_structure": "a calculated one from the Alexandria database"}, "values": {"electron_mass_mₑ": 11, "electron_masses_by_direction_mₑ": {"along b": 6.5, "along a": 8.1, "normal to the ab plane": "over 50"}, "electron_density_of_states_mass_mₑ": 6.2, "effective_density_of_conduction_states_at_300_K_per_cm3": 3.8e+20, "conduction_bottom_at": "zone-boundary point k = (0.5, 0, 0)", "distance_to_the_next_conduction_band_of_its_spin_eV": 0.0, "distance_to_the_conduction_bottom_of_the_other_spin_eV": 1.0, "hole_mass_mₑ": 2.8, "hole_masses_by_direction_mₑ": {"at 2° from the normal to the bc plane": 2.1, "at 2° from c": 2.3, "along b": 6.2}, "hole_density_of_states_mass_mₑ": 2.0, "effective_density_of_valence_states_at_300_K_per_cm3": 7.1e+19, "valence_top_at": "zone-boundary point k = (0.5, 0.5, −0.5)", "distance_to_the_next_valence_band_of_its_spin_eV": 0.05, "distance_to_the_valence_top_of_the_other_spin_eV": 0.03}, "ground_state": {"method": "r²SCAN+rVV10", "program": "dft", "energy_above_hull_meV_per_atom": 66, "magnetic_order": "ferromagnetic", "kind_of_order_is_decided_in_this_method": false}, "notes_on_the_results": {"notes": ["Electrons, whose edge lies at the zone-boundary point k = (0.5, 0, 0): 6.51 mₑ along b, 8.09 along a and 150 normal to the ab plane, with a harmonic mean of 10.6. Their density-of-states mass, that of one band with both spins which would hold as many carriers as all their valleys do, is 6.17 mₑ. At the edge's own wavevector, the next band of its spin lies 0.08 eV higher. Among the states within 0.1 eV of the edge, that vertical distance falls to zero. The other spin's edge lies about 1.00 eV higher.", "The gap of these bands, 1.03 eV, is well under HSE06's, 2.05, so their edges may be other states than the real ones, or have other shapes.", "The remaining notes are on the crystal's structure and ground state.", "The crystal's relaxation moved far from the starting structure.", "The magnetic order is undecided, since the lowest states are too close to rank with confidence."]}, "run_times": {"this_property": ["r²SCAN+rVV10 single point with band energies, 5 runs (12 atoms, 144 k-points, spin-polarised): from 33 s (bands at 89 k-points) to 1.7 min (bands at 243 k-points) on 16 vCPUs, summing to 4.9 min.", "BoltzTraP2, band interpolation and Boltzmann transport (12 atoms, 12 bands, 348 irreducible k-points): 5 s on 4 vCPUs (Intel Xeon).", "Together these used 79 vCPU-minutes."]}}